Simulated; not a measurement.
{"formula": "Ag2ScSn3Te6", "space_group": "C2/m", "property": "Mössbauer parameters", "of": {"nucleus": "119Sn"}, "method": {"name": "r²SCAN+rVV10", "program": "dft", "known_error": "In our tests its isomer shifts missed 27 measured ones by 0.12 mm/s on average, and its splittings were typically a quarter off, and too large for tin(II)."}, "notes": ["The parameters are for atoms at rest. Velocities are for the γ ray of 23.87 keV. The splitting has the sign of eQVzz, for the excited level's tabulated quadrupole moment Q of −132 mb (Stone, IAEA, INDC(NDS)-0833, 2021). A site's number counts its element's sites in the structure's order.", "The isomer shift is against CaSnO₃ or SnO₂, from the density at the nucleus by a straight line that is fitted to the measured shifts of 27 sites. How well it ranks similar crystals hasn't been tested.", "Spin–orbit coupling is left out, which can move the gradients at and beside Sn and Te. In our tests it moved some heavy elements' by next to nothing, and Bi's in Bi₂Se₃ by over half."], "structure": {"cell": {"a": 7.477, "b": 12.966, "c": 7.481, "beta": 109.53}, "sites": [["Ag", "4g", 0, 0.3295, 0], ["Sc", "2a", 0, 0, 0], ["Sn", "2d", 0, 0.5, 0.5], ["Sn", "4h", 0, 0.1612, 0.5], ["Te", "4i", 0.2491, 0, 0.7633], ["Te", "8j", 0.2414, 0.1623, 0.2316]], "relaxed_in": "r²SCAN+rVV10", "starting_structure": "a calculated one from the Alexandria database"}, "values": {"sites": {"Sn1": {"isomer_shift_mm_per_s": 3.31, "quadrupole_splitting_mm_per_s": -0.74, "Vzz_1e21_V_per_m2": 8.79, "asymmetry": 0.25, "Vzz_axis": "towards a neighbouring Te"}, "Sn2": {"isomer_shift_mm_per_s": 3.36, "quadrupole_splitting_mm_per_s": 0.22, "Vzz_1e21_V_per_m2": -2.64, "asymmetry": 0.18, "Vzz_axis": "towards a neighbouring Te"}}, "mean_isomer_shift_mm_per_s": 3.34}, "ground_state": {"method": "r²SCAN+rVV10", "program": "dft", "energy_above_hull_meV_per_atom": 38, "magnetic_order": "none"}, "notes_on_the_results": {"notes": ["By Löwdin's projections, Sn1's valence shell holds 1.83 s and 1.97 p electrons, of which the p orbital along the axis of Vzz holds 0.60 electrons, and the two across it 0.68 each on average; Sn2's valence shell holds 1.84 s and 1.96 p electrons, of which the p orbital along the axis of Vzz holds 0.67 electrons, and the two across it 0.64 each on average. These counts move charge from anions to cations, so they compare only between sites with like neighbours, and to about 0.03 electron. In our tests an imbalance of under 0.2 electron followed the gradient poorly. In a few test crystals an s electron was worth about +3.6 mm/s of shift, and a p electron −0.4."]}, "run_times": {"this_property": ["r²SCAN+rVV10 single point with electric field gradients, 2 runs (12 atoms): 19 s (288 k-points) and 32 s (576 k-points) on 16 vCPUs (AMD EPYC).", "r²SCAN+rVV10 single point (12 atoms, 288 k-points): 31 s on 16 vCPUs (AMD EPYC).", "Together these used 22 vCPU-minutes."]}}